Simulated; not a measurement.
{"formula": "Y2WO6", "space_group": "P2_12_12_1", "property": "point defect", "of": {"defect": "Zr on Y's site", "site": ["Y", "4a", 0.0196, 0.103, 0.4656]}, "method": {"name": "HSE06 supercell at one k-point, with the atoms held where r²SCAN left them after a search in PBEsol, and corrected for its size", "program": "VASP 6.6.1, with our DFT code for the band gap and the permittivities, and pydefect 0.10.1 for the correction"}, "notes": ["Charges from +1 to −1 were calculated, in a supercell of 72 atoms whose images lie 10.4 Å apart. There, at one mean-value k-point, away from Γ, VASP relaxed eleven defect structures with PBEsol, and then, with r²SCAN, the best at each charge that the defect held. A relaxation stops, often at its first step in the second functional, once it is predicted to gain under 4 meV more in the first or 8 meV in the second, and that gain is counted. One that runs out of steps may have up to 50 meV left. The size correction (after Kumagai and Oba) uses a static permittivity of 16.9 to 19.6 by axis. Of two sites it is on the one that is lowest at a charge of +1, by 0.38 eV in PBEsol. Its other charges were started only there, and on another site its levels may differ.", "Only the nearest neighbours are listed, so longer bonds may be left out.", "In such a compound of W, HSE06's gap may be too wide as well as too narrow, and the levels' depths err with it.", "The remaining notes are on the crystal's structure and ground state.", "A real form can lie above another if it is made at high pressure or temperature. DFT can also misrank two forms, as r²SCAN puts rutile above anatase, and hcp Co above bcc.", "In a wide-gap oxide of Ti, V, Nb, Ta, Mo or W, the gap in r²SCAN is typically 0 to 15% below the measured edge of absorption, by our tests."], "caution": "Some of these results are doubtful; see the notes after them.", "values": {"host_band_gap_eV": 4.99, "stable_charges": [1, 0], "further_charges_may_be_stable": true, "transition_levels": [{"charges": "+1/0", "above_valence_band_eV": 4.07, "below_conduction_band_eV": 0.92}]}, "structure": {"cell": {"a": 5.22, "b": 9.049, "c": 9.905}, "sites": [["Y", "4a", 0.0196, 0.103, 0.4656], ["Y", "4a", 0.0369, 0.2195, 0.8719], ["W", "4a", 0.0392, 0.495, 0.3471], ["O", "4a", 0.0827, 0.8439, 0.0307], ["O", "4a", 0.1749, 0.9528, 0.2965], ["O", "4a", 0.1831, 0.6374, 0.8194], ["O", "4a", 0.1932, 0.6392, 0.2365], ["O", "4a", 0.2307, 0.1129, 0.0679], ["O", "4a", 0.2525, 0.4102, 0.9936]], "relaxed_in": "r²SCAN", "starting_structure": "a measured one from the Crystallography Open Database"}, "ground_state": {"method": "r²SCAN", "program": "our DFT code", "energy_above_hull_meV_per_atom": 16, "magnetic_order": "none"}, "notes_on_the_results": {"notes": ["VASP then ran HSE06 on three of the defect's structures and on the perfect cell, with the atoms held. Those are the states that were stable in r²SCAN or might become so, with any other spin that lay lowest in PBEsol but that neither of the two could hold, and the hybrid hasn't tested any other charge. The valence-band top is the perfect cell's highest level, moved by r²SCAN's step from its k-point to the true top, and the gap of 5.0 eV is HSE06's by our DFT code. These values leave out spin–orbit coupling, which narrows the ground state's gap by 0.08 eV.", "As the Fermi level rises through the gap, the defect's charge goes from +1 to 0. (+1/0) lies 4.07 eV above the valence-band top and 0.92 eV below the conduction-band bottom. No negative state was found to be stable in the gap (but no starting structure put a second electron into the first one's distortion).", "Counting from the valence-band top, the study from r²SCAN's energies, in the same gap, has (+1/0) at 3.84 eV. That study's energy at a charge of 0 isn't plain r²SCAN's, whose self-interaction tends to spread a carrier. The trapped electron's energy is taken from its orbital, as calculated in the same structure without that carrier.", "At a charge of +1, it has 7 O at 2.07 to 2.54 Å, where Y had 7 O at 2.23 to 2.56 Å. At a charge of 0, with one unpaired electron and 81% of the atoms' spin on one W, it has 7 O at 2.08 to 2.56 Å, where Y had 7 O at 2.23 to 2.56 Å.", "With self-interaction taken out, the study in r²SCAN traps an electron 1.14 eV from the conduction-band bottom, at a charge of 0. Methods can differ by half an eV or more on such a carrier, even on one structure.", "Where Zr has a partly filled d or f shell, its levels are less sure, since its structures and spins come from semilocal functionals, and a hybrid too can misplace such a shell. At a charge of −1 the extra electrons spread widely from each of the search's usual starting structures that settled in PBEsol, whose conduction band lies too low. So four distorted starting structures were relaxed again at a k-point where that band lies 0.07 eV higher. None gave a settled structure with those electrons localised in the gap. A DX centre isn't ruled out.", "The remaining notes are on the crystal's structure and ground state.", "The crystal lies 16 meV per atom above another structure of this formula, one from the Materials Project in space group P2/c."], "on_the_method": {"known_error": "Twenty donors' levels were 0.13 eV from measured ones on average, but the eight deeper than 0.1 eV were 0.3 off and the worst 1.2."}}, "run_times": {"this_property": ["Our DFT code, r²SCAN single point (36 atoms, 24 k-points): 27 s on 4 vCPUs (AMD EPYC).", "Our DFT code, HSE06 single point with band energies (36 atoms, 12 k-points, bands at 3 k-points): 3.7 min on 16 vCPUs (AMD EPYC).", "Our DFT code, r²SCAN single point with band energies (36 atoms, 54 k-points, bands at 4 k-points): 15 s on 16 vCPUs (AMD EPYC).", "Our DFT code, r²SCAN DFPT Γ-point phonons, permittivity and Born charges with their ground state (36 atoms, 24 k-points, further k-points of its own for the field's response): 2.8 min on 16 vCPUs (AMD EPYC).", "pydefect, finite-size charge corrections, 20 runs: 2 to 3 s each on 4 vCPUs (AMD EPYC), summing to 45 s.", "Its runs, timed or not, include those on the perfect crystal, and the semilocal search for the defect's structures."]}}